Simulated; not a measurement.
{"formula": "IrGa2", "space_group": "Pnma", "property": "plasma frequency and Fermi velocity", "method": {"name": "r²SCAN", "program": "The DFT code and BoltzTraP2 26.3.1", "known_error": "In our tests on 28 metals, its plasma frequencies missed the measured ones by 13% in the median and were mostly too high, most of all in the magnets Fe and FeSn, at 1.7 and 2.6 times the measured."}, "notes": ["BoltzTraP2 interpolated the bands from 486 irreducible k-points. The sums over the Fermi surface are at 300 K, without spin–orbit coupling. The plasma frequency is Drude's, unscreened. All electrons are taken to have one mean free path λ, which isn't calculated. Correlations that make electrons heavier are left out."], "values": {"plasma_frequency_eV": 4.64, "rms_fermi_velocity_1e5_m_per_s": 8.04, "resistivity_times_mean_free_path_1e-16_ohm_m2": 19.2, "lowest_plasma_frequency_eV": 3.15, "highest_plasma_frequency_eV": 6.62, "resistivity_times_mean_free_path_along_best_axis_1e-16_ohm_m2": 9.72, "resistivity_times_mean_free_path_along_worst_axis_1e-16_ohm_m2": 39.1}, "structure": {"cell": {"a": 5.732, "b": 3.785, "c": 8.303}, "sites": [["Ir", "4c", 0.2421, 0.25, 0.169], ["Ga", "4c", 0.3463, 0.25, 0.4671], ["Ga", "4c", 0.4429, 0.25, 0.8505]], "relaxed_in": "r²SCAN", "starting_structure": "a calculated one from the Open Quantum Materials Database"}, "ground_state": {"method": "r²SCAN", "program": "dft", "energy_above_hull_meV_per_atom": 22, "magnetic_order": "none"}, "notes_on_the_results": {"notes": ["The plasma frequency is 6.62 eV along b, 3.32 along c and 3.15 along a, with a root mean square of 4.64. On their own k-mesh, these sums have 0.19 states per eV and atom at the Fermi level.", "The resistivity times λ is 9.72 × 10⁻¹⁶ Ω m² along b, 36.6 along c and 39.1 along a, with a harmonic mean of 19.2.", "The remaining notes are on the crystal's structure and ground state.", "The crystal lies 22 meV per atom above another structure of this formula, a measured one (COD 1535434) in space group Cmcm."]}, "run_times": {"this_property": ["r²SCAN single point with band energies, 5 runs (12 atoms, 280 k-points): from 11 s (bands at 84 k-points) to 34 s (bands at 320 k-points) on 16 vCPUs, summing to 99 s.", "BoltzTraP2, band interpolation and Boltzmann transport, 3 runs (12 atoms, 5 bands): from 5 s (210 irreducible k-points) to 6 s (486 irreducible k-points) on 4 vCPUs (AMD EPYC), summing to 17 s.", "Together these used 28 vCPU-minutes."]}}